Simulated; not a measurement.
{"formula": "Na6CdF8", "space_group": "Fm-3m", "property": "spin–orbit splittings at the band edges", "method": {"name": "r²SCAN with spin–orbit coupling", "program": "dft", "known_error": "In our tests on 11 semiconductors with no atom heavier than tellurium, r²SCAN's split-off energies were typically 5% under the measured ones (in Carrier and Wei, arXiv:cond-mat/0403409), while its gaps are usually too narrow, and its spin splittings have had only one test against measurement (Sakano et al., arXiv:1205.3005)."}, "notes": ["The bands, and so the gap, were made self-consistent with spin–orbit coupling, with no atom moved.", "The crystal has an inversion, which with time reversal keeps every level twofold, so no band's spins are split.", "The remaining notes are on the crystal's structure and ground state.", "The gap of a halide in r²SCAN is typically 25 to 35% too narrow, by our tests."], "structure": {"cell": {"a": 9.309}, "sites": [["Na", "24d", 0, 0.25, 0.25], ["Cd", "4a", 0, 0, 0], ["F", "8c", 0.25, 0.25, 0.25], ["F", "24e", 0.2368, 0, 0]], "relaxed_in": "r²SCAN", "starting_structure": "a calculated one, made by putting other elements into a structure from the Materials Project or the Crystallography Open Database and relaxing it with the learned potential PET-OMat"}, "values": {"r²SCAN_gap_without_the_coupling_eV": 5.49, "r²SCAN_gap_with_the_coupling_eV": 5.48, "valence_top_at": "X", "conduction_bottom_at": "Γ", "valence_spin_splitting_meV": 0, "valence_spin_splitting_coefficient_α_eV_Å": 0, "conduction_spin_splitting_meV": 0, "conduction_spin_splitting_coefficient_α_eV_Å": 0}, "ground_state": {"method": "r²SCAN", "program": "dft", "energy_above_hull_meV_per_atom": 29, "magnetic_order": "none"}, "notes_on_the_results": {"notes": ["Without the coupling, neither edge is a threefold level that lies clear of the other bands, so no split-off energy is given."]}, "run_times": {"this_property": ["r²SCAN+SOC single point with band energies (15 atoms, 4×4×4 k-mesh, with a search for the band edges over many further k-points): 10 s on 16 vCPUs (Intel Xeon)."]}}